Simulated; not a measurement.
{"formula": "BaCrC", "space_group": "P4/nmm", "property": "altermagnetism and spin splitting", "method": {"name": "r²SCAN+rVV10", "program": "dft", "known_error": "Its classing of a given order agreed with a second analysis for all 137 antiferromagnets in our tests, so it is as sure as the calculated order and structure."}, "notes": ["The remaining notes are on the crystal's structure and ground state.", "r²SCAN puts the magnetic metals Cr, Fe and Co too low in energy beside many of their compounds, so one that has been made can seem unstable, most of all where that element is among its competing phases.", "r²SCAN+rVV10 can give a metal moments that are too large, or that the real one lacks, and can choose the wrong order."], "structure": {"origin_choice": 2, "cell": {"a": 3.739, "c": 9.508}, "sites": [["Ba", "2c", 0.25, 0.25, 0.2908], ["Cr", "2a", 0.75, 0.25, 0], ["C", "2c", 0.25, 0.25, 0.9188]], "relaxed_in": "r²SCAN+rVV10", "starting_structure": "a guess, made by putting other elements into a known structure and scaling its cell"}, "values": {"is_altermagnet": false, "largest_spin_moment_within_a_sphere_μB": 1.9}, "ground_state": {"method": "r²SCAN+rVV10", "program": "dft", "energy_above_hull_meV_per_atom": 111, "magnetic_order": "antiferromagnetic"}, "notes_on_the_results": {"notes": ["In the calculated order, spins are parallel out to 8.36 Å, and opposed in all of the Cr–Cr pairs at 9.51 Å and in none at 9.53 Å. The real crystal's pattern can be another.", "It isn't an altermagnet, since a translation takes one spin's atoms to the other's, which makes the two spins' bands the same at every k-point. None of the orders that were searched is one."]}}